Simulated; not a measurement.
{"formula": "Ti5GaSi2", "space_group": "I4/mcm", "property": "relaxed structure and formation energy", "method": {"name": "r²SCAN", "program": "dft", "known_error": "On alloys and other crystals with few anions or none in our tests, it missed measured formation enthalpies by 0.05 eV per atom and volumes by 1.5% on average. Its competing phases and elements may have used any of our builds. Put on one zero, their energies agreed within 0.13 meV per atom in nine of ten, but about one magnetic run in fifty ended in another state."}, "notes": ["A learned potential took the relaxation's first steps, and DFT finished it. No distortion of lower symmetry was looked for, except any that an order of spins or orbitals brings, so the crystal may be unstable against one.", "The hull is built from a list of measured and predicted phases of these elements, in the same method. Most of those were relaxed by a learned potential and then loosely by DFT, which in a few left the potential's cell as it was.", "In our tests the cohesive energies of 22 transition metals missed by 0.4 eV per atom on average, and a compound carries its elements' errors in proportion.", "The states at the Fermi level are averaged over about 0.1 eV.", "A label such as Ti1 counts that element's sites, in the structure's order.", "The formation energy is relative to ω-Ti (lower in r²SCAN than its usual form), α-Ga and diamond Si.", "Our list of phases has no other structure of this formula, so none was compared.", "r²SCAN can give a metal moments that are too large, or that the real one lacks, and can choose the wrong order."], "values": {"formation_energy_eV_per_atom": -0.661, "energy_above_hull_meV_per_atom": 43, "cohesive_energy_eV_per_atom": 5.11, "band_gap_eV": 0.0, "states_at_fermi_level_per_eV_per_atom": 0.66, "unenhanced_sommerfeld_coefficient_mJ_per_K2_per_mol_of_atoms": 1.55, "density_g_per_cm3": 4.81, "volume_Å3_per_atom": 15.75, "magnetic_order": "antiferromagnetic", "kind_of_order_is_decided_in_this_method": true, "net_moment_μB_per_formula_unit": 0.0, "dimensions_of_bonding": 3, "is_polar": false, "nearest_neighbours_Å": {"Si–Si": 2.42, "Ti–Si": 2.57, "Ti–Ga": 2.73}, "neighbours": {"Ti1": "4 Si at 2.60 Å, 2 Ga at 2.88 Å and 8 Ti at 3.00 Å", "Ti2": "3 Si (1 at 2.57 and 2 at 2.62 Å), 2 Ga at 2.73 Å and 11 Ti at 2.80 to 3.49 Å", "Ga": "10 Ti (8 at 2.73 and 2 at 2.88 Å)", "Si": "1 Si at 2.42 Å and 8 Ti (2 at 2.57, 2 at 2.60 and 4 at 2.62 Å)"}, "shortest_distances_of_other_pairs_Å": {"Ga–Si": 3.88}, "lowest_mixture_of_other_formulas": [{"formula": "Ti5Si3", "space_group": "P6_3/mcm", "share_of_atoms": 0.667, "formation_energy_eV_per_atom": -0.802, "structure_is_from": "the Materials Project"}, {"formula": "Ti5Ga3", "space_group": "I4/mcm", "share_of_atoms": 0.333, "formation_energy_eV_per_atom": -0.507, "structure_is_from": "the Materials Project"}], "energy_above_that_mixture_meV_per_atom": 43}, "structure": {"cell": {"a": 6.618, "c": 11.503}, "sites": [["Ti", "4c", 0, 0, 0], ["Ti", "16l", 0.1667, 0.6667, 0.1491], ["Ga", "4a", 0, 0, 0.25], ["Si", "8h", 0.3708, 0.8708, 0]], "relaxed_in": "r²SCAN", "before_relaxation": {"source": "a calculated one from the Alexandria database", "space_group": "I4/mcm", "cell": {"a": 6.639, "c": 11.439}, "sites": [["Ti", "4c", 0, 0, 0], ["Ti", "16l", 0.1609, 0.6609, 0.1509], ["Ga", "4a", 0, 0, 0.25], ["Si", "8h", 0.3675, 0.8675, 0]]}}, "run_times": {"relaxation_and_ground_state": ["The learned potential PET-MAD, first guess at the structure, which DFT may not use (16 atoms): 10 s on 4 vCPUs (AMD EPYC).", "r²SCAN single point, 7 runs (16 atoms): from 9 s (147 k-points, light settings) to 32 s (147 k-points, spin-polarised, light settings) on 4 vCPUs (AMD EPYC), summing to 2.2 min.", "r²SCAN single point, 57 runs (spin-polarised): from 9 s to 55 s (both of those: 16 atoms, 147 k-points, light settings) on 16 vCPUs, summing to 24 min.", "r²SCAN relaxation, 2 runs (spin-polarised, 5 steps): 26 s (16 atoms, 144 k-points) and 42 s (32 atoms, 72 k-points) on 16 vCPUs (AMD EPYC).", "r²SCAN single point, 6 runs (16 atoms, 147 k-points, spin-polarised, light settings): 29 s to 2.1 min each on 16 vCPUs (AMD EPYC), summing to 7.2 min.", "r²SCAN single point with band energies (32 atoms, 216 k-points, bands at 66 k-points, spin-polarised): 83 s on 16 vCPUs (AMD EPYC).", "Together these used 9.2 vCPU-hours."]}}